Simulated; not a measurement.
{"formula": "RaTc2P2", "space_group": "I4/mmm", "property": "relaxed structure and formation energy", "method": {"name": "r²SCAN", "program": "dft", "known_error": "On compounds other than oxides and halides in our tests, it missed measured formation enthalpies by 0.06 eV per atom and volumes by 1.6% on average."}, "notes": ["A learned potential took the relaxation's first steps, and DFT finished it. No distortion of lower symmetry was looked for, except any that an order of spins or orbitals brings, so the crystal may be unstable against one.", "The values with spin–orbit coupling rest on a further run, with no atom moved and the spins started along c. All the others leave it out.", "The hull is built from a list of measured and predicted phases of these elements, in the same method. Most of those were relaxed by a learned potential and then loosely by DFT, which in a few left the potential's cell as it was.", "In our tests the cohesive energies of 22 transition metals missed by 0.4 eV per atom on average, and a compound carries its elements' errors in proportion.", "The density takes Tc's mass number as 98.", "The states at the Fermi level are averaged over about 0.1 eV.", "The formation energy is relative to bcc Ra, hcp Tc and black P (measured enthalpies usually start from red P or else from white P, which lies higher).", "Nearly all the compounds of Ra from which the hull is built are copies of like elements' compounds, so a missing competing phase is likelier than usual."], "caution": "Some of these results are doubtful; see the notes after them.", "values": {"formation_energy_eV_per_atom": -0.81, "energy_above_hull_meV_per_atom": 24, "cohesive_energy_eV_per_atom": 4.96, "band_gap_eV": 0.0, "states_at_fermi_level_per_eV_per_atom": 0.62, "unenhanced_sommerfeld_coefficient_mJ_per_K2_per_mol_of_atoms": 1.46, "density_g_per_cm3": 7.59, "volume_Å3_per_atom": 21.18, "magnetic_order": "ferromagnetic", "kind_of_order_is_decided_in_this_method": false, "net_moment_μB_per_formula_unit": 0.66, "formation_energy_with_spin_orbit_eV_per_atom": -0.81, "band_gap_with_spin_orbit_eV": 0.0, "states_at_fermi_level_with_spin_orbit_per_eV_per_atom": 0.64, "dimensions_of_bonding": 3, "is_polar": false, "nearest_neighbours_Å": {"Tc–P": 2.36, "Ra–P": 3.5}, "neighbours": {"Ra": "8 P at 3.50 Å [RaP₈ cube]", "Tc": "4 P at 2.36 Å and 4 Tc at 2.87 Å [TcP₄ tetrahedron, angles 105 to 118°]", "P": "4 Tc at 2.36 Å and 4 Ra at 3.50 Å"}, "shortest_distances_of_other_pairs_Å": {"Ra–Tc": 3.81}, "lowest_mixture_of_other_formulas": [{"formula": "Tc3P2", "space_group": "Pnma", "share_of_atoms": 0.533, "formation_energy_eV_per_atom": -0.56, "structure_is_from": "OQMD"}, {"formula": "Ra5P4", "space_group": "Cmce", "share_of_atoms": 0.36, "formation_energy_eV_per_atom": -1.086, "structure_is_by_analogy": true}, {"formula": "Tc3P", "space_group": "I-4", "share_of_atoms": 0.107, "formation_energy_eV_per_atom": -0.378, "structure_is_from": "the Materials Project"}], "energy_above_that_mixture_meV_per_atom": -80}, "structure": {"cell": {"a": 4.054, "c": 12.887}, "sites": [["Ra", "2a", 0, 0, 0], ["Tc", "4d", 0, 0.5, 0.25], ["P", "4e", 0, 0, 0.3438]], "relaxed_in": "r²SCAN", "before_relaxation": {"source": "a guess, made by putting other elements into another crystal's structure, with its cell estimated from like compounds, by learned potentials and a fit to DFT's volumes", "space_group": "I4/mmm", "cell": {"a": 4.201, "c": 12.631}, "sites": [["Ra", "2a", 0, 0, 0], ["Tc", "4d", 0, 0.5, 0.25], ["P", "4e", 0, 0, 0.3342]]}}, "notes_on_the_results": {"notes": ["Through its 8 P, Ra shares faces with 4 Ra, edges with 4 Ra and 8 Tc, and corners with 16 Tc. Through its 4 P, Tc shares edges with 4 Ra and 4 Tc, and corners with 8 Ra and 4 Tc (Tc–P–Tc 118°).", "The crystal lies 24 meV per atom above another structure of this formula, one built by analogy with a form of BaTc₂P₂, in space group Fddd. That structure has a formation energy of −0.833 eV per atom and 20.5 Å³ per atom, and is listed with 10 atoms in its primitive cell. On its own mesh of k-points, that structure's gap is zero in r²SCAN.", "The relaxed crystal is itself among the listed phases, one built by analogy with a form of BaRu₂P₂.", "Technetium and radium have no stable isotopes, so this crystal is radioactive.", "The magnetic order is undecided, since the lowest states are too close to rank with confidence. DFT often gives a metal weak moments that the real one lacks, so this one's may not be real."]}, "run_times": {"relaxation_and_ground_state": ["The learned potential PET-MAD, first guess at the structure, which DFT may not use (5 atoms): 13 s on 4 vCPUs (Intel Xeon).", "r²SCAN single point, 11 runs: from 5 s (5 atoms, 288 k-points, light settings) to 1.8 min (10 atoms, 144 k-points, spin-polarised, light settings) on 4 vCPUs (Intel Xeon), summing to 8.5 min.", "r²SCAN single point (10 atoms, 144 k-points, spin-polarised, light settings): 29 s on 16 vCPUs (Intel Xeon).", "r²SCAN relaxation (5 atoms, 400 k-points, spin-polarised, 7 steps): 61 s on 16 vCPUs (Intel Xeon).", "r²SCAN single point with band energies (5 atoms, 800 k-points, bands at 184 k-points, spin-polarised): 32 s on 16 vCPUs (Intel Xeon).", "r²SCAN single point with density of states (5 atoms, 243 k-points, 1,944-point k-mesh for the density of states, spin-polarised): 50 s on 4 vCPUs (Intel Xeon).", "r²SCAN+SOC single point with density of states (5 atoms, 243 k-points, 1,944-point k-mesh for the density of states): 62 s on 16 vCPUs (Intel Xeon).", "Together these used 87 vCPU-minutes."]}}